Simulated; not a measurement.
{"formula": "Rb2Ge2S5", "space_group": "C2/c", "property": "band gap under pressure", "method": {"name": "r²SCAN+rVV10, from cells of slightly less and more volume with the shape and atoms relaxed, at 0 K", "program": "dft", "known_error": "In our tests of r²SCAN on nine mostly stiff crystals without moments, the gap's dE/d ln V was on average 1.0 eV from the measured one and its dE/dP 7 meV per GPa, though a soft crystal's error per GPa can be many times that."}, "notes": ["The remaining notes are on the crystal's structure and ground state.", "The gap in r²SCAN+rVV10 is typically 20 to 30% too narrow, by our tests."], "caution": "Some of these results are doubtful; see the notes after them.", "values": {"gap_slope_with_pressure_meV_per_GPa": 29.8, "gap_slope_with_log_volume_eV": -0.49, "least_direct_gap_slope_with_log_volume_eV": -0.49, "hydrostatic_bulk_modulus_GPa": 16.4}, "structure": {"cell": {"a": 15.315, "b": 15.375, "c": 9.082, "beta": 106.94}, "sites": [["Rb", "8f", 0.1345, 0.0716, 0.1314], ["Rb", "8f", 0.1555, 0.3646, 0.3801], ["Ge", "8f", 0.0673, 0.2035, 0.6177], ["Ge", "8f", 0.1074, 0.3733, 0.9065], ["S", "4e", 0, 0.542, 0.25], ["S", "4e", 0, 0.8847, 0.25], ["S", "8f", 0.0422, 0.2847, 0.0414], ["S", "8f", 0.1201, 0.1261, 0.4703], ["S", "8f", 0.1753, 0.2876, 0.7691], ["S", "8f", 0.2092, 0.4483, 0.0632]], "relaxed_in": "r²SCAN+rVV10", "starting_structure": "a calculated one from the Materials Project"}, "ground_state": {"method": "r²SCAN+rVV10", "program": "dft", "energy_above_hull_meV_per_atom": 0, "band_gap_eV": 2.88, "magnetic_order": "none"}, "notes_on_the_results": {"notes": ["With 2% less and more volume (steps of 0.02 in ln V), and the shape and atoms relaxed, the pressure changes by +0.35 and −0.30 GPa, which is a bulk modulus of 16.4 GPa. Each 1% of volume changes a by 0.33%, b by 0.30% and c by 0.25%, and the angles too.", "The r²SCAN+rVV10 gap changes by +10 meV when squeezed and by −10 meV when stretched, so dE/d ln V is −0.49 eV and dE/dP is 29.8 meV per GPa.", "The gap stays direct, so the least direct gap has nearly the same slope.", "A slope of under 1 eV in the volume is within the method's error, so even its sign is unsure."]}, "run_times": {"this_property": ["r²SCAN+rVV10 relaxation in a fixed cell, 7 runs (36 atoms, 48 k-points): from 38 s (3 steps) to 2.8 min (5 steps) on 16 vCPUs, summing to 12 min.", "r²SCAN+rVV10 single point with band energies, 3 runs (36 atoms, 12 k-points, bands at 36 k-points): 29 to 42 s each on 16 vCPUs, summing to 1.8 min.", "Together these used 3.7 vCPU-hours."]}}